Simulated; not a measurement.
{"formula": "CoNi6Cu", "space_group": "P4/mmm", "property": "magnetic moments under pressure", "method": {"name": "r²SCAN, from cells of slightly less and more volume with the shape and atoms relaxed, at 0 K", "program": "dft", "known_error": "In our tests of r²SCAN on three strongly magnetic metals, the net moment's fall with pressure was within 12% of the measured one in two of them, but three times too small in YFe₂, and in 29 crystals whose d ln m/d ln V was 1 or more, another meta-GGA found no magnetic order in half, and typically differed by a factor of two in the rest."}, "notes": ["The remaining notes are on the crystal's structure and ground state.", "r²SCAN puts the magnetic metals Cr, Fe and Co too low in energy beside many of their compounds, so one that has been made can seem unstable, most of all where that element is among its competing phases.", "r²SCAN can give a metal moments that are too large, or that the real one lacks, and can choose the wrong order."], "structure": {"cell": {"a": 3.491, "c": 6.98}, "sites": [["Co", "1a", 0, 0, 0], ["Ni", "1c", 0.5, 0.5, 0], ["Ni", "1d", 0.5, 0.5, 0.5], ["Ni", "4i", 0, 0.5, 0.2463], ["Cu", "1b", 0, 0, 0.5]], "relaxed_in": "r²SCAN", "starting_structure": "a calculated one from the Alexandria database"}, "values": {"log_moment_slope_with_log_volume": 0.67, "hydrostatic_bulk_modulus_GPa": 210}, "ground_state": {"method": "r²SCAN", "program": "dft", "energy_above_hull_meV_per_atom": 25, "magnetic_order": "ferromagnetic"}, "notes_on_the_results": {"notes": ["With 2% less and more volume (steps of 0.02 in ln V), and the shape and atoms relaxed, in the same magnetic order, the pressure changes by +4.39 and −4.00 GPa, which is a bulk modulus of 210 GPa. Each 1% of volume changes a by 0.35% and c by 0.30%.", "The integral of the spin density's size, which is 0.91 μB per atom, changes by −1.35% when squeezed and by +1.34% when stretched, so d ln m/d ln V is 0.67. The net moment changes by −0.075 and +0.072 μB per formula unit."]}, "run_times": {"this_property": ["r²SCAN relaxation in a fixed cell, 5 runs (8 atoms, 980 k-points, spin-polarised): from 14 s to 22 s (both of those: 1 step) on 16 vCPUs (AMD EPYC), summing to 90 s."]}}